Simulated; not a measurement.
{"material": "Au2Pb", "space_group": "Fd-3m (227)", "method": "Plane-wave PAW DFT in our DFT code, on a perfect, fully ordered crystal, which may really be disordered, or stable only at another pressure or temperature. The main method, r²SCAN, relaxed it at 0 K within its space group, and searched its primitive cell for a lower electronic or magnetic state. Its Fermi surface is in r²SCAN, PBEsol, LAK (the meta-GGA of Lebeda, Aschebrock and Kümmel), HSE06 and r²SCAN with spin–orbit coupling, all from that structure and any moments, with no further search. Spin–orbit coupling is left out unless it's named. The interpolated bands were cut into sheets at a row of energies, for a thermal mean at 295 K, and Chambers's formula was summed over the electrons' semiclassical orbits on them, without magnetic breakdown. Except in any section on phonons, the scattering isn't calculated. Every state is assumed to have either the same mean free path λ or the same relaxation time, whose size then cancels from the weak-field Hall coefficient. In r²SCAN, PBEsol, LAK, HSE06 and r²SCAN with spin–orbit coupling the sheets are the program's coarser ones, since the run with the usual ones failed. The Hall tensors for assumed scattering in r²SCAN, PBEsol, LAK, HSE06 and r²SCAN with spin–orbit coupling, at 295 K, and any bands' parts of them, come instead from further runs, in which our own code summed the weak-field limit of Chambers's formula over the sheets' triangles, with no orbits. Those sheets were cut at the usual accuracy.", "definitions": "The Hall tensor R is that of E = (R B) × J, and is negative for electrons. Its mean is a third of its trace. The Hall density is 1/|eR|, from that mean, and counts the carriers only for a single round pocket. ρλ is the resistivity times an equal path, and its mean is that of the mean conductivity. The Hall mobility is the size of the mean R over the mean resistivity, so in an anisotropic metal it mixes directions. It's left out where the anisotropy is extreme, or puts it above the mobility for every choice of axes. The ballistic conductance is per area of the named plane. x lies along a, y in the plane of a and b, and z at right angles to both.", "tests": "Our tests, as shares of a Hall tensor's largest component (or of 0.5e-10 m³/C, if that is more), for assumed scattering: in the main method, finer meshes and sheets moved about 4,000 metals' tensors at 0 K by a median 0.3%, about one in 100 by over 10%, and the worst by 56%. Our own sum over the triangles stands in for the orbits where the usual sheets failed, where ρλ differs over tenfold between directions, or where the tensors at 0 and 295 K lie very far apart. In PBEsol, VASP with BoltzTraP2 repeated 131 cells of up to 8 atoms within a median 2.5% for equal paths and 5% for equal times, though a tenth were over about 20% off, and the worst 73%. The finer settings moved the mean transverse magnetoresistance at 100 T nm by a median 0.3% of itself and up to 20%, where it's over 0.001%. HSE06's k-mesh is twice as coarse as the others', and neither it nor the phonons' meshes were tested.", "lab_check": "Our Hall coefficients missed their lab check, which was fixed beforehand for equal paths. In 15 nonmagnetic compounds at room temperature, two of them silicides and none an aluminide, the main method's differed from the measured ones by a median 59%, with one sign wrong, and 5 of 14 elements' signs were wrong too. For equal times the compounds' differed by 57%, with no sign wrong. With the phonons' own scattering they differed by 39%, with no sign wrong, in the 14 that gave a value. Most of the measurements are of films or were read off figures, and three doubtful ones were left out. Other studies of three of our worst misses, which we looked for only afterwards, differ from those used by up to tenfold and lie nearer to ours, so these figures may overstate our errors up to twofold.", "series": ["The Au–Pb system: Hall coefficients", "Crystals in Fd-3m with 4 Au and 2 X in the primitive cell: Hall coefficients"], "doubts": ["Some of these results are doubtful; see the notes after them."], "with_the_phonons'_scattering": "Its phonons weren't calculated, so its stability is unchecked too.", "Hall_coefficient_at_295_K_for_assumed_scattering_1e-10_m3_C": {"r²SCAN": {"equal_mean_free_paths": -19.6, "equal_relaxation_times": -27.2}, "PBEsol": {"equal_mean_free_paths": -22.0, "equal_relaxation_times": -27.7}, "LAK": {"equal_mean_free_paths": 4.53, "equal_relaxation_times": -3.49}, "HSE06": {"equal_mean_free_paths": -13.2, "equal_relaxation_times": -12.9}, "r²SCAN with spin–orbit coupling": {"equal_mean_free_paths": -27.8, "equal_relaxation_times": -39.6}}, "its_mean_for_equal_paths": {"sign": "The methods disagree on its sign.", "range_across_methods_1e-10_m3_C": 32.3, "as_percent_of_their_mean_size": 190.0, "equal_times_give_the_opposite_sign_in": ["LAK"]}, "from_that_mean": {"r²SCAN": {"sign": "as of electrons", "Hall_density_1e22_per_cm3": 0.318, "Hall_density_per_atom": 0.0689, "Hall_mobility_for_each_nm_of_path_cm2_V_s": 4.62}, "PBEsol": {"sign": "as of electrons", "Hall_density_1e22_per_cm3": 0.283, "Hall_density_per_atom": 0.0614, "Hall_mobility_for_each_nm_of_path_cm2_V_s": 5.32}, "HSE06": {"sign": "as of electrons", "Hall_density_1e22_per_cm3": 0.473, "Hall_density_per_atom": 0.102, "Hall_mobility_for_each_nm_of_path_cm2_V_s": 4.67}, "r²SCAN with spin–orbit coupling": {"sign": "as of electrons", "Hall_density_1e22_per_cm3": 0.225, "Hall_density_per_atom": 0.0487, "Hall_mobility_for_each_nm_of_path_cm2_V_s": 5.83}}, "by_band_in_r²SCAN_for_equal_paths": {"about": "The bands near the Fermi level, upwards in energy, but for those with next to no part. Two that a screw axis sticks together on a face of the zone count as one.", "bands": [{"percent_of_the_conductivity": 42.5, "part_of_the_mean_Hall_coefficient_1e-10_m3_C": 38.6}, {"percent_of_the_conductivity": 57.5, "part_of_the_mean_Hall_coefficient_1e-10_m3_C": -58.2}]}, "magnetoresistance": {"about": "The rise of the resistivity in a field, in % and to no finer than 0.001, for equal paths. It depends only on the field times the path. A mean is over fields and currents along x, y and z. These values have no lab check.", "transverse_mean": {"r²SCAN": {"100 T nm": 10.0, "1000 T nm": 300.0}, "PBEsol": {"100 T nm": 9.4, "1000 T nm": 260.0}, "LAK": {"100 T nm": 10.0, "1000 T nm": 300.0}, "HSE06": {"100 T nm": 6.3, "1000 T nm": 210.0}, "r²SCAN with spin–orbit coupling": {"100 T nm": 8.9, "1000 T nm": 270.0}}, "longitudinal_mean": {"r²SCAN": {"100 T nm": 2.9, "1000 T nm": 19.0}, "PBEsol": {"100 T nm": 2.9, "1000 T nm": 21.0}, "LAK": {"100 T nm": 2.8, "1000 T nm": 16.0}, "HSE06": {"100 T nm": 2.1, "1000 T nm": 26.0}, "r²SCAN with spin–orbit coupling": {"100 T nm": 2.4, "1000 T nm": 21.0}}}, "Fermi_surface": {"r²SCAN": {"rho_lambda_1e-16_ohm_m2": 42.5, "mean_speed_1e5_m_s": 6.0, "ballistic_conductance_1e15_S_m2": {"(001)": 0.169, "(110)": 0.178, "(111)": 0.18}}, "PBEsol": {"rho_lambda_1e-16_ohm_m2": 41.4, "mean_speed_1e5_m_s": 5.66, "ballistic_conductance_1e15_S_m2": {"(001)": 0.173, "(110)": 0.183, "(111)": 0.186}}, "LAK": {"rho_lambda_1e-16_ohm_m2": 43.6, "mean_speed_1e5_m_s": 6.41, "ballistic_conductance_1e15_S_m2": {"(001)": 0.162, "(110)": 0.173, "(111)": 0.178}}, "HSE06": {"rho_lambda_1e-16_ohm_m2": 28.3, "mean_speed_1e5_m_s": 7.66, "ballistic_conductance_1e15_S_m2": {"(001)": 0.257, "(110)": 0.267, "(111)": 0.264}}, "r²SCAN with spin–orbit coupling": {"rho_lambda_1e-16_ohm_m2": 47.6, "mean_speed_1e5_m_s": 4.8, "ballistic_conductance_1e15_S_m2": {"(001)": 0.151, "(110)": 0.159, "(111)": 0.16}}}, "at_0_K": {"Hall_coefficient_1e-10_m3_C": {"r²SCAN": {"equal_mean_free_paths": -38.3, "equal_relaxation_times": -56.0}, "PBEsol": {"equal_mean_free_paths": -36.7, "equal_relaxation_times": -45.4}, "LAK": {"equal_mean_free_paths": 18.2, "equal_relaxation_times": 8.18}, "r²SCAN with spin–orbit coupling": {"equal_mean_free_paths": -43.7, "equal_relaxation_times": -56.7}}, "largest_change_of_a_component_with_finer_meshes_and_sheets_in_r²SCAN": {"equal_mean_free_paths": {"1e-10_m3_C": 0.14, "percent_of_the_largest_component": 0.4}, "equal_relaxation_times": {"1e-10_m3_C": 0.15, "percent_of_the_largest_component": 0.3}}}, "copper_calculated_likewise": {"Hall_coefficient_at_295_K_1e-10_m3_C": {"with_the_phonons'_scattering": {"r²SCAN": -0.399, "PBEsol": -0.389, "RPBE": -0.477}, "equal_mean_free_paths": {"r²SCAN": -0.357, "PBEsol": -0.358, "LAK": -0.35, "HSE06": -0.375}, "equal_relaxation_times": {"r²SCAN": -0.452, "PBEsol": -0.453, "LAK": -0.444, "HSE06": -0.472}}, "transverse_magnetoresistance_at_100_T_nm_percent": {"r²SCAN": 0.027, "PBEsol": 0.027, "LAK": 0.027, "HSE06": 0.028}}, "structure_in_r²SCAN": {"conventional_cell": {"lengths_A": [8.0422, 8.0422, 8.0422], "angles_deg": [90.0, 90.0, 90.0]}, "primitive_vectors_A": [[0.0, 4.0211, 4.0211], [4.0211, 0.0, 4.0211], [4.0211, 4.0211, 0.0]], "fractional_sites": [["Au", 0.625, 0.625, 0.625], ["Au", 0.625, 0.625, 0.125], ["Au", 0.625, 0.125, 0.625], ["Au", 0.125, 0.625, 0.625], ["Pb", 0.0, 0.0, 0.0], ["Pb", 0.25, 0.25, 0.25]]}, "notes_on_the_results": {"doubts": ["In r²SCAN its bands' parts of the mean Hall coefficient for equal paths nearly cancel, so unequal scattering could change even its sign.", "In LAK the Hall tensor's terms change sharply with energy, which our row of energies may not resolve, so at 295 K it may be 10% off or more."]}, "run_times": ["r²SCAN relaxation of the crystal, with a search for lower electronic states, in our DFT code (6 atoms): 37 s on 32 vCPUs (Intel Xeon).", "r²SCAN Fermi sheets at 295 K, with their orbits in a magnetic field, in our DFT code, in which at least one calculation stopped for want of memory: 38 s on 16 vCPUs (Intel Xeon).", "r²SCAN Fermi sheets at 295 K, with their orbits in a magnetic field, in our DFT code (6 atoms): 95 s on 16 vCPUs (Intel Xeon).", "r²SCAN Fermi sheets at 0 K, with their orbits in a magnetic field, in our DFT code, 2 runs (6 atoms): 37 to 58 s each on 16 vCPUs (Intel Xeon).", "PBEsol Fermi sheets at 295 K, with their orbits in a magnetic field, in our DFT code, in which at least one calculation stopped for want of memory: 19 s on 16 vCPUs (AMD EPYC).", "PBEsol Fermi sheets at 295 K, with their orbits in a magnetic field, in our DFT code (6 atoms): 109 s on 16 vCPUs (Intel Xeon).", "PBEsol Fermi sheets at 0 K, with their orbits in a magnetic field, in our DFT code (6 atoms): 17 s on 16 vCPUs (Intel Xeon).", "LAK Fermi sheets at 295 K, with their orbits in a magnetic field, in our DFT code, in which at least one calculation stopped for want of memory: 30 s on 16 vCPUs (Intel Xeon).", "LAK Fermi sheets at 295 K, with their orbits in a magnetic field, in our DFT code (6 atoms): 49 s on 16 vCPUs (AMD EPYC).", "LAK Fermi sheets at 0 K, with their orbits in a magnetic field, in our DFT code (6 atoms): 24 s on 16 vCPUs (AMD EPYC).", "HSE06 Fermi sheets at 295 K, with their orbits in a magnetic field, in our DFT code, in which at least one calculation stopped for want of memory: 44 s on 16 vCPUs (AMD EPYC).", "HSE06 Fermi sheets at 295 K, with their orbits in a magnetic field, in our DFT code (6 atoms): 104 s on 16 vCPUs (Intel Xeon).", "r²SCAN with spin–orbit coupling Fermi sheets at 295 K, with their orbits in a magnetic field, in our DFT code, in which at least one calculation stopped for want of memory: 75 s on 16 vCPUs (AMD EPYC).", "r²SCAN with spin–orbit coupling Fermi sheets at 295 K, with their orbits in a magnetic field, in our DFT code (6 atoms): 78 s on 16 vCPUs (Intel Xeon).", "r²SCAN with spin–orbit coupling Fermi sheets at 0 K, with their orbits in a magnetic field, in our DFT code (6 atoms): 39 s on 16 vCPUs (Intel Xeon).", "r²SCAN Fermi sheets at 295 K, for the sum over their triangles, in our DFT code (6 atoms): 529 s on 16 vCPUs (Intel Xeon).", "PBEsol Fermi sheets at 295 K, for the sum over their triangles, in our DFT code (6 atoms): 279 s on 16 vCPUs (AMD EPYC).", "LAK Fermi sheets at 295 K, for the sum over their triangles, in our DFT code (6 atoms): 583 s on 16 vCPUs (Intel Xeon).", "HSE06 Fermi sheets at 295 K, for the sum over their triangles, in our DFT code (6 atoms): 371 s on 16 vCPUs (AMD EPYC).", "r²SCAN with spin–orbit coupling Fermi sheets at 295 K, for the sum over their triangles, in our DFT code, in which at least one calculation stopped for want of memory: 58 s on 16 vCPUs (Intel Xeon).", "r²SCAN with spin–orbit coupling Fermi sheets at 295 K, for the sum over their triangles, in our DFT code (6 atoms): 248 s on 32 vCPUs (AMD EPYC)."]}